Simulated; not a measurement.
{"title": "In dissolved in CuAl₂", "series": ["Guests in CuAl₂, on the Al site", "Guests in CuAl₂, on the Cu site", "In in intermetallic compounds, on a host atom's site"], "method": "Plane-wave PAW DFT in our DFT code, in a neutral periodic cell of the ideal crystal, of fixed size, at 0 K, with no zero-point energy or spin–orbit coupling. The learned potential PET-MAD-S 1.6 proposed starting structures, and gives none of the values. r²SCAN relaxed them with quicker settings: a 2×2×2 k-mesh, a smearing of 0.2 eV, coarser grids, larger cores for a host's late metals, and plane waves that fade out around 390 eV. r²SCAN's energies are single points at those structures, on a 6×6×5 mesh (interpolated from a coarser one) with that cutoff at 450 eV and a search for lower electronic and magnetic states, and are extrapolated from a smearing of 0.1 eV to none. PBEsol, RPBE and optB86b-vdW gave single points on the coarse mesh, with spin only where r²SCAN has moments and with those structures stretched to each one's own lattice, and take r²SCAN's correction for the mesh.", "definitions": "A solution energy is that of putting one guest atom in the crystal, and is positive where that costs energy. The guest comes from body-centred tetragonal In. A removed host atom goes to a reservoir at either of two limits. Each is where the host meets that pure element (face-centred cubic Cu; face-centred cubic Al) or, if that comes first, where the other element's vacancies cost nothing. Each method has its own limits, which are named as in r²SCAN. These are outer bounds, which ignore antisites, the host's other compounds and any that the guest would form. A relaxation volume is by how much the defect would swell the crystal at a fixed shape (which the bulk modulus also assumes), from the cell's pressure. The strain energy is roughly what that swelling would take off the solution energy, and hasn't been taken off. A route's highest saddle includes the making of any vacancy, and so is its activation energy in equilibrium, along its easiest direction. Routes and sites that aren't listed aren't compared, and may be lower.", "known_errors": "These solution energies haven't been checked against measurements. In compounds, activation energies were on average 51% off the measured ones, and 9 of 10 were too high. That misses our mark for the values. In tests, a final mesh 1.6 times as dense moved 9 solution energies by 0.03 eV on average (0.9% of their size, and 0.06 eV at most). Cells of twice the size moved 15 solution energies by 0.05 eV on average (1.4% of their size, and 0.19 eV at most). VASP in our DFT code's place moved 9 solution energies by 0.01 eV on average (0.3% of their size, and 0.03 eV at most).", "host": {"name": "CuAl₂", "structure": "the θ phase", "space_group": "I4/mcm (140)", "r²SCAN lattice constants, Å": [6.001, 6.001, 4.801], "r²SCAN bulk modulus, GPa": 114, "supercell": "96 sites, at least 12 Å from their images", "formation energy, eV per atom": {"r²SCAN": -0.16, "PBEsol": -0.17, "RPBE": -0.15, "optB86b-vdW": -0.16}, "r²SCAN mean Bader charges, e": {"Cu": -2.1, "Al": 1.06}, "r²SCAN chemical potentials, in eV from the pure elements'": {"Cu-rich": {"Cu": 0.0, "Al": -0.24}, "Al-rich": {"Cu": -0.48, "Al": 0.0}}}, "sites": {"on the Cu site": {"solution energy, eV": {"against pure Cu": {"r²SCAN": 2.09, "PBEsol": 1.9, "RPBE": 1.88, "optB86b-vdW": 1.83}, "Cu-rich": {"r²SCAN": 2.09, "PBEsol": 1.9, "RPBE": 1.88, "optB86b-vdW": 1.83}, "Al-rich": {"r²SCAN": 1.61, "PBEsol": 1.38, "RPBE": 1.43, "optB86b-vdW": 1.35}}, "agreement": "r²SCAN, PBEsol, RPBE and optB86b-vdW put its value against pure Cu from 1.83 to 2.09 eV, a spread of 12% of r²SCAN's value.", "in r²SCAN": {"guest's nearest atoms' distances, Å": {"Cu": [2.46, 2.46], "Al": [2.76, 2.76, 2.76, 2.76, 2.76, 2.76, 2.76, 2.76]}, "guest's moment, μB": 0.0, "relaxation volume, Å³": 18.0, "those distances in the perfect crystal, Å": {"Cu": [2.4, 2.4], "Al": [2.56, 2.56, 2.56, 2.56, 2.56, 2.56, 2.56, 2.56]}, "guest's distance from the site, Å": 0.0, "largest move of a host atom, Å": 0.21, "strain energy of the fixed cell, eV": 0.08, "atoms around the guest (x y z from it, Å)": "Cu 0.00 0.00 -2.46; Cu 0.00 0.00 2.46; Al 0.99 2.21 -1.32; Al -1.00 -2.21 -1.31; Al -2.21 -1.00 1.32; Al -2.22 0.99 -1.32; Al 2.21 0.99 1.32; Al -0.99 2.22 1.32; Al 0.99 -2.22 1.32; Al 2.22 -0.99 -1.32"}}, "on the Al site": {"solution energy, eV": {"against pure Al": {"r²SCAN": 0.67, "PBEsol": 0.6, "RPBE": 0.68, "optB86b-vdW": 0.64}, "Cu-rich": {"r²SCAN": 0.43, "PBEsol": 0.34, "RPBE": 0.46, "optB86b-vdW": 0.4}, "Al-rich": {"r²SCAN": 0.67, "PBEsol": 0.6, "RPBE": 0.68, "optB86b-vdW": 0.64}}, "agreement": "r²SCAN, PBEsol, RPBE and optB86b-vdW put its value against pure Al from 0.60 to 0.68 eV, a spread of 12% of r²SCAN's value.", "in r²SCAN": {"guest's nearest atoms' distances, Å": {"Cu": [2.65, 2.65, 2.65, 2.65], "Al": [2.78, 2.97, 2.97, 3.06, 3.06, 3.06, 3.06, 3.21, 3.21, 3.3, 3.3]}, "guest's Bader charge, e": -0.08, "guest's Bader volume, Å³": 19.7, "guest's moment, μB": 0.0, "relaxation volume, Å³": 7.8, "those distances in the perfect crystal, Å": {"Cu": [2.56, 2.56, 2.56, 2.56], "Al": [2.7, 2.85, 2.85, 3.07, 3.07, 3.07, 3.07, 3.19, 3.19, 3.19, 3.19]}, "guest's distance from the site, Å": 0.11, "largest move of a host atom, Å": 0.19, "strain energy of the fixed cell, eV": 0.02, "atoms around the guest (x y z from it, Å)": "Cu -0.91 -2.18 1.21; Cu 2.18 0.91 -1.21; Cu -0.91 -2.18 -1.21; Cu 2.18 0.91 1.21; Al -1.97 1.97 0.00; Al 1.19 -1.19 -2.44; Al 1.19 -1.19 2.44; Al 0.08 1.85 -2.44; Al -1.85 -0.08 2.44; Al -1.85 -0.08 -2.44; Al 0.08 1.85 2.44; Al -2.97 -1.21 0.00; Al 1.21 2.97 0.00; Al 1.17 -3.08 0.00; Al 3.09 -1.17 0.00"}}}, "compared": {"Cu-rich": {"lowest of these sites": {"r²SCAN": "Al site", "PBEsol": "Al site", "RPBE": "Al site", "optB86b-vdW": "Al site"}, "each route's highest saddle over the guest on its lowest site, eV": {"by Al vacancies": {"r²SCAN": 1.61, "PBEsol": 1.75, "RPBE": 1.53, "optB86b-vdW": 1.6}}}, "Al-rich": {"lowest of these sites": {"r²SCAN": "Al site", "PBEsol": "Al site", "RPBE": "Al site", "optB86b-vdW": "Al site"}, "each route's highest saddle over the guest on its lowest site, eV": {"by Al vacancies": {"r²SCAN": 1.85, "PBEsol": 2.01, "RPBE": 1.75, "optB86b-vdW": 1.84}}}}, "run_times": ["r²SCAN relaxation of the perfect supercell, in our DFT code (96 atoms): 31 s on 16 vCPUs (AMD EPYC).", "r²SCAN single points at the full cutoff, on the fine mesh with a search for lower electronic states, and on the coarse mesh, in our DFT code, 3 runs (96 atoms): 420 to 1,337 s each on 16 vCPUs (AMD EPYC, Intel Xeon).", "single points in PBEsol, RPBE, optB86b-vdW, in our DFT code, 3 runs (96 atoms): 53 to 223 s each on 8 vCPUs (AMD EPYC, Intel Xeon).", "relaxations of a reference crystal or molecule in each functional, in our DFT code, 8 runs (1 to 6 atoms): 5 to 119 s each on 8 vCPUs (AMD EPYC).", "a search for single sites' forms with the learned potential PET-MAD-S 1.6, which only proposes structures, 2 runs (96 atoms): 59 to 79 s each on 4 vCPUs (AMD EPYC).", "r²SCAN relaxations of one site, in our DFT code, 2 runs (96 atoms): 41 to 127 s each on 8 vCPUs (Intel Xeon)."]}